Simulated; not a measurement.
{"formula": "UTeO6", "space_group": "P2_1/c", "property": "band gap", "method": {"name": "HSE06, without phonons or spin–orbit coupling, but for the values that name the coupling", "program": "dft", "known_error": "In our three tests on gaps that end in an empty f level, HSE06 without spin–orbit coupling lay 0 to 1.1 eV above the measured optical gap."}, "notes": ["The change that spin–orbit coupling makes to the gap is from HSE06 made self-consistent with it.", "Coordinates of k are in the reciprocal axes of the conventional cell."], "structure": {"cell": {"a": 5.434, "b": 5.569, "c": 9.481, "beta": 124.93}, "sites": [["U", "2a", 0, 0, 0], ["Te", "2d", 0.5, 0, 0.5], ["O", "4e", 0.1803, 0.0108, 0.2601], ["O", "4e", 0.2626, 0.7047, 0.0401], ["O", "4e", 0.3374, 0.2244, 0.0395]], "relaxed_in": "r²SCAN", "starting_structure": "a guess, made by putting other elements into another crystal's structure, and relaxing or resizing it with learned potentials"}, "values": {"band_gap_eV": 3.22, "gap_type": "indirect", "valence_top_at": "zone-boundary point k = (0.5, 0, 0)", "conduction_bottom_at": "zone-boundary point k = (0, 0.5, 0.5)", "least_direct_gap_eV": 3.3, "least_direct_gap_at": "zone-boundary point k = (0.5, 0, 0)", "band_gap_with_spin_orbit_eV": 3.03, "least_direct_gap_with_spin_orbit_eV": 3.09}, "ground_state": {"method": "r²SCAN", "program": "dft", "energy_above_hull_meV_per_atom": 0, "band_gap_eV": 1.98, "band_gap_with_spin_orbit_eV": 1.73, "magnetic_order": "none"}, "run_times": {"this_property": ["HSE06 single point with band energies, 2 runs (16 atoms): 44 s (18 k-points, bands at 2 k-points) and 2.0 min (40 k-points, bands at 6 k-points) on 16 vCPUs (AMD EPYC).", "HSE06+SOC single point with band energies (16 atoms, 18 k-points, bands at 2 k-points): 4.6 min on 16 vCPUs (AMD EPYC).", "Together these used 2.0 vCPU-hours."]}}